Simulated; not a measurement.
{"formula": "CmHPo", "space_group": "P-6m2", "property": "band gap", "method": {"name": "HSE06, without phonons or spin–orbit coupling, but for the values that name the coupling", "program": "dft", "known_error": "We have no test on such magnets, and in our tests on four magnetic dioxides of actinides HSE06 missed the measured gap by 0.3 eV on average."}, "notes": ["Whether the gap is direct is judged in the zone of the magnetic cell, which is 4 times as large as the crystal's primitive cell and folds its bands.", "That is with the moments along c, and is only an estimate, since a magnet's band edges may be other states in the two methods.", "The remaining notes are on the crystal's structure and ground state.", "Nearly all the compounds of Cm and Po from which the hull is built are copies of like elements' compounds, so a missing competing phase is likelier than usual.", "r²SCAN can choose the wrong magnetic order, or give one to a crystal that really has none."], "structure": {"cell": {"a": 4.138, "c": 4.444}, "sites": [["Cm", "1a", 0, 0, 0], ["H", "1c", "1/3", "2/3", 0], ["Po", "1f", "2/3", "1/3", 0.5]], "relaxed_in": "r²SCAN", "starting_structure": "a guess, made by putting other elements into another crystal's structure, with its cell estimated from like compounds, by learned potentials and a fit to DFT's volumes"}, "values": {"band_gap_eV": 2.07, "gap_type": "indirect", "least_direct_gap_eV": 2.29, "band_gap_with_spin_orbit_eV": 1.43}, "ground_state": {"method": "r²SCAN", "program": "dft", "energy_above_hull_meV_per_atom": 0, "band_gap_eV": 1.7, "band_gap_with_spin_orbit_eV": 1.06, "magnetic_order": "antiferromagnetic"}, "notes_on_the_results": {"notes": ["The gap with spin–orbit coupling is HSE06's, less the 0.64 eV that the coupling takes from the gap in r²SCAN on this structure."]}, "run_times": {"this_property": ["HSE06 single point with band energies (12 atoms, 32 k-points, bands at 3 k-points, spin-polarised): 5.9 min on 16 vCPUs (Intel Xeon).", "PBEsol+U single point (12 atoms, 8 k-points, spin-polarised): 16 s on 4 vCPUs (Intel Xeon).", "HSE06 single point (12 atoms, 32 k-points, spin-polarised): 2.9 min on 16 vCPUs (Intel Xeon).", "Together these used 2.4 vCPU-hours."]}}